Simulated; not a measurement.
{"property": "adsorption energy", "adsorbate": "SiMe3(OMe)", "adsorbate_name": "methoxytrimethylsilane", "adsorbate_formula": "C4H12OSi", "surface": "a free monolayer of MoS₂", "series": ["Adsorption of trimethylsilyl compounds, Me3SiX, on a free monolayer of MoS₂, changing the group X"], "definition": "The energy of the slab with one adsorbate, less those of the relaxed clean slab and the free adsorbate, so that a negative one means binding. It has no zero-point, thermal or spin–orbit term.", "method": "Plane-wave PAW DFT, with a dipole correction and Gaussian smearing of 0.01 eV, extrapolated to none. r²SCAN+rVV10 relaxed the slabs at a cutoff of 570 eV with a shifted 2×2 mesh. rev-vdW-DF2, RPBE-D3, HSE06-D3 and ωB97M-V are self-consistent single points on those structures, at 510 eV (570 for ωB97M-V). D3 is the dftd3 library's, with zero damping for RPBE and Becke–Johnson damping for HSE06. The free adsorbate is in a box, at Γ, relaxed from a conformer that the learned potential OrbMol chose. The DFT code's cutoffs are the middle of a smooth edge, and its single points have its search for lower electronic states. The slab's runs have no spin, and that with the adsorbate was tested for a magnetic state.", "slab": "The sheet has the bulk crystal's lattice, and one atom is held so that it can't drift. Its cell has 32 S and 16 Mo, and one adsorbate on one side, which is 0.72 per nm².", "search": "The learned potential PET-MAD with D3 and another learned potential proposed poses from 240 starts and 48 further moves. DFT took a few steps in 10 trials, and went on to relax 4. The search was for the whole molecule, and didn't look for its reactions, whose products may lie much lower. Starts were put in contact, so a barrier may lie between the gas and a structure here.", "known_errors": "Against 9 measured energies of hydrocarbons, N₂ and CO on graphite or graphene, r²SCAN+rVV10 passed our check. It missed them by 0.01 eV on average (3% of their mean), and changes between like cases by 0.02 eV (7%). The other methods' errors in the energies were 6% in rev-vdW-DF2 and 6% in RPBE-D3. None of those adsorbates had Si, so this case counts as unchecked. In 76 adsorptions of molecules on silicon and, less often, its oxide and nitride, mostly weak ones, the mean differences from our values corrected to CCSD(T) were 8% (0.05 eV) for r²SCAN+rVV10, 10% for rev-vdW-DF2, 12% for ωB97M-V, 15% for RPBE-D3 and 17% for HSE06-D3. In 70 random cases, two searches that were at least as thorough as this one differed by over 0.05 eV in five (by up to 1.2 eV, or about 50%), and in a sixth only one of them found a minimum with the molecule whole. So a lower structure is missed in a few per cent or more. In 25 cases, 1.3 to 2 times the area moved the energy by 0.02 eV on average (1%), and 0.19 at most. In 27 cases on nine crystalline faces, a slab half as thick again moved it by 0.01 eV on average (1%) and 0.08 at most, but on rutile TiO₂(110) the thickness moved it by up to 0.3 eV (12%).", "adsorption_energy_eV": {"r²SCAN+rVV10": -0.43, "rev-vdW-DF2": -0.43, "RPBE-D3": -0.5, "HSE06-D3": -0.63, "ωB97M-V": -0.53}, "agreement": "The 5 functionals agree on the sign. They span 0.20 eV, or 47% of r²SCAN+rVV10's value.", "in_r²SCAN+rVV10": {"geometry": {"about": "A bond here is a distance within 0.4 Å of the sum of two covalent radii, or 0.3 Å with H.", "binding": "No atom of it is within bonding distance of the surface, and it has no ordinary hydrogen bond.", "pair_that_comes_nearest_to_a_bond_ang": {"adsorbate H to surface S": 2.89}, "height_of_its_lowest_O_over_the_outermost_S_ang": 3.0, "largest_move_in_the_slab_but_for_H_ang": {"S": 0.01}, "shortest_distance_to_its_periodic_images_ang": 7.28}, "parts_of_the_energy_eV": {"straining_the_slab": 0.0, "straining_the_adsorbate": 0.01, "joining_the_two_in_those_shapes": -0.44}, "rVV10's_term_within_the_whole_eV": -0.34, "bader_charges_e": {"net_on_the_adsorbate's_atoms": -0.01}, "dipole_of_the_free_adsorbate_debye": 0.98, "shift_of_the_vacuum_level_on_adsorption_eV": -0.25, "structure": {"about": "In Å, from the slab's nearest atom, with z along the outward normal.", "cell_ang": [[12.693, 0.0, 0.0], [-6.346, 10.992, 0.0], [0.0, 0.0, 24.0]], "adsorbate": ["Si -2.80 1.74 3.91", "C -4.26 0.70 3.41", "H -5.09 0.85 4.10", "H -4.00 -0.37 3.41", "H -4.61 0.95 2.41", "C -2.42 1.51 5.73", "H -1.58 2.12 6.05", "H -3.29 1.79 6.34", "H -2.19 0.46 5.95", "C -3.11 3.55 3.56", "H -3.98 3.91 4.12", "H -3.31 3.71 2.50", "H -2.26 4.17 3.84", "C -0.23 1.78 3.15", "O -1.52 1.20 3.01", "H -0.21 2.80 2.75", "H 0.48 1.18 2.59", "H 0.08 1.81 4.20"], "nearest_atoms_of_the_slab": ["S 0.00 0.00 0.00", "S -3.16 0.00 0.00", "S -4.76 2.75 0.00", "S -3.17 5.50 0.00", "S -1.58 2.75 0.00", "S -6.34 0.00 0.00", "S 1.59 2.75 0.00", "S 0.00 5.50 0.00", "S 3.17 0.00 0.00", "Mo -4.75 0.92 -1.55"]}}, "orbital_levels_from_the_vacuum_eV": {"about": "A thin slab's edges differ from a thick crystal's, and may be those of either face. An empty level within 1.2 eV of the vacuum is left out.", "r²SCAN+rVV10": {"clean_slab_over_the_whole_zone": {"highest_filled": -6.16, "lowest_empty": -4.4}, "free_adsorbate": {"highest_filled": -6.44}, "clean_slab_on_the_mesh": {"highest_filled": -6.19, "lowest_empty": -4.34}, "with_the_adsorbate_on_the_mesh": {"highest_filled": -5.92, "lowest_empty": -4.08, "shares_of_those_on_the_adsorbate": [0.02, 0.0]}}, "HSE06": {"clean_slab_over_the_whole_zone": {"highest_filled": -6.38, "lowest_empty": -4.23}, "free_adsorbate": {"highest_filled": -7.24}, "clean_slab_on_the_mesh": {"highest_filled": -6.44, "lowest_empty": -4.16}, "with_the_adsorbate_on_the_mesh": {"highest_filled": -6.2, "lowest_empty": -3.92, "shares_of_those_on_the_adsorbate": [0.0, 0.0]}}}, "runs_below": "They are those on the slab with its adsorbate, and any that ran out of memory. The references' had like inputs, and are left out with their warnings. The first steps were stopped after six on purpose, which the DFT code can call a failure.", "run_times": ["relaxations with a learned potential, and not DFT (66 atoms): 19 s on one shared H100.", "search for poses with the learned potential PET-MAD-S 1.6.0 and D3 (66 atoms): 776 s on 16 vCPUs (AMD EPYC).", "r²SCAN+rVV10 first steps from several poses in the DFT code, 3 runs (66 atoms): 458 to 515 s each on 8 vCPUs (AMD EPYC, Intel Xeon).", "r²SCAN+rVV10 relaxation, 2 runs (66 atoms): 51 to 76 s each on 8 vCPUs (AMD EPYC, Intel Xeon).", "r²SCAN+rVV10 single point, 2 runs (66 atoms): 818 to 936 s each on 8 vCPUs (Intel Xeon).", "rev-vdW-DF2 and RPBE single points (66 atoms): 82 s on 8 vCPUs (Intel Xeon).", "HSE06 single point (66 atoms): 726 s on 8 vCPUs (AMD EPYC).", "run in the DFT code that needed more memory: 1,320 s on 8 vCPUs (AMD EPYC).", "ωB97M-V single point (66 atoms): 3,898 s on 16 vCPUs (Intel Xeon)."]}